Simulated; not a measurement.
{"formula": "Ca2Pt4Zn3Ge", "space_group": "P-4m2", "property": "plasma frequency and Fermi velocity", "method": {"name": "r²SCAN", "program": "The DFT code and BoltzTraP2 26.3.1", "known_error": "In our tests on 28 metals, its plasma frequencies missed the measured ones by 13% in the median and were mostly too high, most of all in the magnets Fe and FeSn, at 1.7 and 2.6 times the measured."}, "notes": ["BoltzTraP2 interpolated the bands from 276 irreducible k-points. The sums over the Fermi surface are at 300 K, without spin–orbit coupling. The plasma frequency is Drude's, unscreened. All electrons are taken to have one mean free path λ, which isn't calculated. Correlations that make electrons heavier are left out."], "structure": {"cell": {"a": 4.216, "c": 10.419}, "sites": [["Ca", "2g", 0, 0.5, 0.2391], ["Pt", "1a", 0, 0, 0], ["Pt", "1b", 0.5, 0.5, 0], ["Pt", "2g", 0, 0.5, 0.6295], ["Zn", "1c", 0.5, 0.5, 0.5], ["Zn", "2g", 0, 0.5, 0.8667], ["Ge", "1d", 0, 0, 0.5]], "relaxed_in": "r²SCAN", "starting_structure": "a calculated one from the Alexandria database"}, "values": {"plasma_frequency_eV": 4.42, "rms_fermi_velocity_1e5_m_per_s": 6.42, "resistivity_times_mean_free_path_1e-16_ohm_m2": 16.7, "lowest_plasma_frequency_eV": 3.37, "highest_plasma_frequency_eV": 4.87, "resistivity_times_mean_free_path_along_best_axis_1e-16_ohm_m2": 13.9, "resistivity_times_mean_free_path_along_worst_axis_1e-16_ohm_m2": 28.0}, "ground_state": {"method": "r²SCAN", "program": "dft", "energy_above_hull_meV_per_atom": 50, "magnetic_order": "none"}, "notes_on_the_results": {"notes": ["The plasma frequency is 4.87 eV in the ab plane and 3.37 along c, with a root mean square of 4.42. On their own k-mesh, these sums have 0.34 states per eV and atom at the Fermi level.", "The resistivity times λ is 13.9 × 10⁻¹⁶ Ω m² in the ab plane and 28.0 along c, with a harmonic mean of 16.7."]}, "run_times": {"this_property": ["r²SCAN single point with band energies (10 atoms, 256 k-points, bands at 50 k-points): 28 s on 4 vCPUs (AMD EPYC).", "r²SCAN single point with band energies, 4 runs (10 atoms, 256 k-points): from 9 s (bands at 126 k-points) to 31 s (bands at 320 k-points) on 16 vCPUs (AMD EPYC), summing to 83 s.", "BoltzTraP2, band interpolation and Boltzmann transport, 3 runs (10 atoms, 8 bands): from 5 s (50 irreducible k-points) to 8 s (126 irreducible k-points) on 4 vCPUs (AMD EPYC), summing to 20 s.", "Together these used 25 vCPU-minutes."]}}